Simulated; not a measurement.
{"material": "GaN with Sr on 8.33% of the cation sites and Si on 8.33% of the cation sites, stress-free", "wanted": "its permittivity, stiffness and piezoelectric constants", "series": ["GaN with 4 X on cation sites and 4 Si on cation sites, in a cell of 48 formula units, stress-free: the element X changes", "GaN with 4 Sr on cation sites and 4 X on cation sites, in a cell of 48 formula units, stress-free: the element X changes", "GaN with n Sr on cation sites and n Si on cation sites, in a cell of 48 formula units, stress-free: the number n changes"], "method": "Plane-wave PAW DFT in our DFT code, at 0 K, in a neutral periodic cell of 48 formula units, Ga40Sr4Si4N48, with a smooth cutoff centred at 570 eV (510 in HSE06). Structures were searched with the learned potential PET-MAD, and relaxed on the forces of r²SCAN+rVV10. The cations are in one fixed quasi-random arrangement. The cell's a and c are relaxed, and it keeps its hexagonal shape. Values in r²SCAN, PBEsol, LDA and HSE06 are each relaxed again in that functional, on its own lattice. Gaps are between the last filled and the first empty level on four k-points that include Γ, after a search for lower electronic states. Optical permittivities and Born charges are by perturbation theory, on k-points that our DFT code refines. The ions' harmonic response, the stiffness and the Berry phases are by finite differences on a shifted 2×2×2 k-mesh, and in HSE06 on those four points.", "definitions": "Permittivities are relative and at fixed strain, stiffnesses are at fixed field, and piezoelectric constants are the proper ones. All are those of one domain, with no part from moving walls, hopping defects or a change of phase. Axis 3 is c, from a cation to the anion that it bonds along c, and the tensors are averaged about it. d33f = e33/C33 and e31f = e31 − e33·C13/C33 are a clamped film's, kt² = e33²/(e33² + ε₀·ε33·C33), and the sound speed is the longitudinal one at open circuit. The effective polar frequency is that at which one vibration with all the Born charges' strength would give the ions' part of the permittivity. The shifts are means along axis 3, for a field or a strain along it, and linearity is tested only there. Coordinations are Hoppe's effective ones.", "known_errors": ["Mean errors of r²SCAN+rVV10 against measurements at room temperature, with marks that were set beforehand: undoped wurtzites' stiffness, 5% on 15 values (mark 10%); undoped wurtzites' piezoelectric constants, 17% on 6 values (mark 20%); undoped wurtzites' static permittivity, 8% on 5 values (mark 15%); d33 in wurtzite alloys other than AlScN, 57% on 4 values (mark 30%), which misses; their gain in d33, 37% on 6 changes with doping (mark 50%); wurtzites' optical permittivity, 12% on 11 values (mark 10%) and 37% on 5 changes with doping (mark 50%), which misses.", "For GaN alone, the sizes were off by these amounts: static permittivity +0 to +1% (2 values); stiffness −2 to +5% (5 values); optical permittivity +1% (1 value).", "Most alloys' measured values are films' or resonators', and laboratories differ by up to about half, so that error may not all be the method's. Strained films, GaN's piezoelectric constants and hosts other than AlN, GaN and ZnO weren't checked against measurements.", "Against denser k-meshes, in three alloys, the semilocal permittivities, stiffnesses and e33 moved by 0.2% at most, and the shears' e by under 2%.", "In 8 polar cells VASP, along our DFT code's patterns of shifts, differed on average by 12.6% in the ions' part of ε33, 1.2% in e33 and 0.3% in C33.", "In 12 nitride alloys, the standard deviation between two or three quasi-random arrangements was 0 to 8% in e33, 1 to 12% in d33f and 0 to 5% in ε33."], "phases": {"wurtzite": {"static_permittivity_33": {"r²SCAN+rVV10": 12.28, "r²SCAN": 12.22, "PBEsol": 12.94, "LDA": 12.44, "HSE06": 11.5}, "static_permittivity_11": {"r²SCAN+rVV10": 10.47, "r²SCAN": 10.57, "PBEsol": 11.12, "LDA": 10.69, "HSE06": 10.16}, "optical_permittivity_33": {"r²SCAN+rVV10": 5.68, "r²SCAN": 5.67, "PBEsol": 6.23, "LDA": 6.04, "HSE06": 5.31}, "optical_permittivity_11": {"r²SCAN+rVV10": 5.52, "r²SCAN": 5.5, "PBEsol": 6.03, "LDA": 5.85, "HSE06": 5.16}, "e33_C_per_m2": {"r²SCAN+rVV10": 1.01, "r²SCAN": 0.88, "PBEsol": 0.95, "LDA": 1.02, "HSE06": 0.8}, "e31_C_per_m2": {"r²SCAN+rVV10": -0.33, "r²SCAN": -0.29, "PBEsol": -0.32, "LDA": -0.36, "HSE06": -0.3}, "e15_C_per_m2": {"r²SCAN+rVV10": -0.35, "r²SCAN": -0.32, "PBEsol": -0.33, "LDA": -0.37, "HSE06": -0.32}, "d33_pm_per_V": {"r²SCAN+rVV10": 4.3, "r²SCAN": 3.8, "PBEsol": 4.3, "LDA": 4.4, "HSE06": 3.4}, "d31_pm_per_V": {"r²SCAN+rVV10": -1.8, "r²SCAN": -1.6, "PBEsol": -1.9, "LDA": -1.9, "HSE06": -1.5}, "d15_pm_per_V": {"r²SCAN+rVV10": -4.4, "r²SCAN": -3.9, "PBEsol": -4.4, "LDA": -4.6, "HSE06": -3.9}, "d33f_pm_per_V": {"r²SCAN+rVV10": 3.13, "r²SCAN": 2.75, "PBEsol": 3.14, "LDA": 3.13, "HSE06": 2.44}, "e31f_C_per_m2": {"r²SCAN+rVV10": -0.65, "r²SCAN": -0.57, "PBEsol": -0.63, "LDA": -0.69, "HSE06": -0.55}, "thickness_coupling_kt2_percent": {"r²SCAN+rVV10": 2.8, "r²SCAN": 2.2, "PBEsol": 2.5, "LDA": 2.8, "HSE06": 1.9}, "C33_GPa": {"r²SCAN+rVV10": 321, "r²SCAN": 318, "PBEsol": 304, "LDA": 327, "HSE06": 327}, "C11_GPa": {"r²SCAN+rVV10": 304, "r²SCAN": 301, "PBEsol": 288, "LDA": 307, "HSE06": 308}, "C12_GPa": {"r²SCAN+rVV10": 123, "r²SCAN": 119, "PBEsol": 116, "LDA": 126, "HSE06": 120}, "C13_GPa": {"r²SCAN+rVV10": 104, "r²SCAN": 100, "PBEsol": 99, "LDA": 107, "HSE06": 101}, "C44_GPa": {"r²SCAN+rVV10": 80, "r²SCAN": 81, "PBEsol": 76, "LDA": 80, "HSE06": 84}, "sound_speed_along_c_km_per_s": {"r²SCAN+rVV10": 7.56, "r²SCAN": 7.53, "PBEsol": 7.36, "LDA": 7.54, "HSE06": 7.62}, "gap_eV": {"r²SCAN+rVV10": 1.74, "r²SCAN": 1.73, "PBEsol": 1.29, "LDA": 1.49, "HSE06": 2.62}, "lattice_constants_A": {"r²SCAN+rVV10": [3.216, 5.244], "r²SCAN": [3.224, 5.256], "PBEsol": [3.221, 5.251], "LDA": [3.191, 5.205], "HSE06": [3.223, 5.247]}, "what_explains_them_in_r²SCAN+rVV10": {"c_over_a": 1.631, "mean_u": 0.3768, "least_and_most_buckling_of_a_column_A": [0.38, 0.8], "volume_per_cation_site_A3": 23.48, "density_g_per_cm3": 5.781, "by_element": {"Ga": {"coordination": 3.9, "bond_A": 1.948, "bader_charge_e": 1.65, "born_charge_11_33_e": [2.66, 2.8], "shift_against_N_pm_per_MV_per_cm": 0.33, "shift_against_N_pm_per_percent_of_strain": 0.86}, "Sr": {"coordination": 4.0, "bond_A": 2.362, "bader_charge_e": 1.44, "born_charge_11_33_e": [2.3, 2.4], "shift_against_N_pm_per_MV_per_cm": 0.07, "shift_against_N_pm_per_percent_of_strain": 1.83}, "Si": {"coordination": 3.9, "bond_A": 1.793, "bader_charge_e": 3.12, "born_charge_11_33_e": [3.19, 3.33], "shift_against_N_pm_per_MV_per_cm": 0.17, "shift_against_N_pm_per_percent_of_strain": 0.59}, "N": {"coordination": 3.6, "bond_A": 1.928, "bader_charge_e": -1.75, "born_charge_11_33_e": [-2.68, -2.81]}}, "largest_shear_stress_that_the_held_shape_leaves_GPa": 0.5, "effective_polar_frequency_11_33_per_cm": [518, 471], "ions'_part_of_the_permittivity_33": {"linear": 6.6, "between fields of ±1 MV/cm": 6.59}, "with_the_ions_clamped": {"e33_C_per_m2": -0.82, "C33_GPa": 425}, "ions'_part_of_e33_C_per_m2": {"linear": 1.82, "between strains of ±0.5%": 1.8}}}}, "changes": {"from": "GaN, stress-free", "the wurtzite phase's static permittivity along c": {"r²SCAN+rVV10": 1.74, "r²SCAN": 1.59, "PBEsol": 1.75, "LDA": 1.74, "HSE06": 1.22, "methods_agree_on_the_sign": "yes"}, "the wurtzite phase's e33, in C/m²": {"r²SCAN+rVV10": 0.22, "r²SCAN": 0.15, "PBEsol": 0.2, "LDA": 0.21, "HSE06": 0.03, "methods_agree_on_the_sign": "yes"}, "the wurtzite phase's d33 with its plane clamped, in pm/V": {"r²SCAN+rVV10": 1.17, "r²SCAN": 0.93, "PBEsol": 1.18, "LDA": 1.15, "HSE06": 0.52, "methods_agree_on_the_sign": "yes"}, "the wurtzite phase's thickness coupling kt², in %": {"r²SCAN+rVV10": 1.2, "r²SCAN": 0.8, "PBEsol": 1.0, "LDA": 1.1, "HSE06": 0.3, "methods_agree_on_the_sign": "yes"}, "the wurtzite phase's C33, in GPa": {"r²SCAN+rVV10": -83, "r²SCAN": -81, "PBEsol": -78, "LDA": -82, "HSE06": -74, "methods_agree_on_the_sign": "yes"}}, "r²SCAN+rVV10_structure_of_the_wurtzite_phase": {"cell_A": [[9.648, 0.0, 0.0], [0.0, 11.14, 0.0], [0.0, 0.0, 10.488]], "fractional_positions": {"Ga": "0.9995 0.9980 0.0001; 0.1640 0.2488 0.9951; 0.9989 0.1683 0.2477; 0.1600 0.4123 0.2528; 0.9990 0.9995 0.4997; 0.1657 0.2559 0.4991; 0.9956 0.1683 0.7478; 0.1667 0.4125 0.7392; 0.0045 0.4989 0.9959; 0.1671 0.7493 0.0098; 0.9966 0.6621 0.2536; 0.1645 0.9161 0.2481; 0.9990 0.5012 0.5011; 0.1529 0.7506 0.4966; 0.9988 0.6676 0.7494; 0.1566 0.9168 0.7590; 0.3323 0.9936 0.9935; 0.4989 0.2565 0.0096; 0.3303 0.1690 0.2433; 0.4986 0.4175 0.2405; 0.4943 0.2553 0.4921; 0.3320 0.1592 0.7557; 0.3248 0.5012 0.0179; 0.4991 0.7397 0.0090; 0.5058 0.9196 0.2525; 0.5120 0.7469 0.4926; 0.5028 0.9115 0.7540; 0.8305 0.2629 0.9927; 0.6672 0.1679 0.2581; 0.6689 0.9976 0.5038; 0.8347 0.2495 0.4964; 0.6658 0.1697 0.7366; 0.8376 0.4208 0.7452; 0.6736 0.5045 0.0074; 0.8363 0.7460 0.9965; 0.8313 0.9181 0.2587; 0.6690 0.5012 0.4934; 0.8349 0.7506 0.5013; 0.6759 0.6692 0.7441; 0.8420 0.9129 0.7458", "Sr": "0.3337 0.0080 0.5076; 0.5053 0.4058 0.7680; 0.3341 0.6696 0.7530; 0.6698 0.0131 0.9842", "Si": "0.3324 0.6592 0.2557; 0.3280 0.4954 0.4897; 0.8366 0.4184 0.2511; 0.6716 0.6631 0.2550", "N": "0.9950 0.0007 0.1872; 0.1619 0.2521 0.1812; 0.0009 0.1688 0.4345; 0.1684 0.4257 0.4355; 0.0001 0.0065 0.6862; 0.1647 0.2448 0.6878; 0.9929 0.1678 0.9379; 0.1708 0.4157 0.9341; 0.9873 0.4926 0.1911; 0.1780 0.7382 0.2022; 0.9930 0.6611 0.4358; 0.1405 0.9041 0.4242; 0.0034 0.5000 0.6866; 0.1380 0.7651 0.6759; 0.0056 0.6627 0.9429; 0.1626 0.9131 0.9495; 0.3348 0.9968 0.1887; 0.5035 0.2479 0.1941; 0.3271 0.2021 0.4179; 0.4909 0.4295 0.4339; 0.3289 0.9915 0.7309; 0.4917 0.2161 0.6669; 0.3357 0.1694 0.9450; 0.4987 0.4279 0.0021; 0.3225 0.5082 0.2069; 0.5039 0.7238 0.2053; 0.3323 0.6528 0.4289; 0.5244 0.9023 0.4287; 0.3160 0.4834 0.6476; 0.5320 0.7605 0.6696; 0.3295 0.6622 0.9774; 0.4795 0.8921 0.9376; 0.6713 0.0035 0.2083; 0.8302 0.2689 0.1900; 0.6669 0.1696 0.4418; 0.8360 0.4149 0.4203; 0.6729 0.9993 0.6964; 0.8349 0.2560 0.6811; 0.6603 0.2172 0.9144; 0.8371 0.4271 0.9350; 0.6883 0.5082 0.2032; 0.8189 0.7432 0.1929; 0.6753 0.6629 0.4210; 0.8345 0.9161 0.4443; 0.6915 0.5116 0.6713; 0.8381 0.7493 0.6854; 0.6673 0.6646 0.9377; 0.8622 0.8987 0.9267"}}, "run_times": ["one phase's search with PET-MAD, and its r²SCAN+rVV10 relaxations in our DFT code, 2 runs (96 atoms): 133 to 230 s each on 8 vCPUs (Intel Xeon).", "r²SCAN+rVV10 relaxations and responses to fields and strains, for 1 phase, in our DFT code (96 atoms): 5,524 s on 16 vCPUs (Intel Xeon 6975P-C).", "the phases relaxed again in r²SCAN, in our DFT code, with steps from PET-MAD (96 atoms): 47 s on 8 vCPUs (AMD EPYC).", "r²SCAN relaxations and responses to fields and strains, for 1 phase, in our DFT code (96 atoms): 2,947 s on 16 vCPUs (Intel Xeon).", "the phases relaxed again in PBEsol, in our DFT code, with steps from PET-MAD (96 atoms): 37 s on 8 vCPUs (AMD EPYC).", "PBEsol relaxations and responses to fields and strains, for 1 phase, in our DFT code (96 atoms): 5,177 s on 16 vCPUs (AMD EPYC).", "the phases relaxed again in LDA, in our DFT code, with steps from PET-MAD (96 atoms): 83 s on 8 vCPUs (Intel Xeon).", "LDA relaxations and responses to fields and strains, for 1 phase, in our DFT code (96 atoms): 4,839 s on 16 vCPUs (AMD EPYC).", "HSE06 relaxations and responses to fields and strains, for 1 phase, in our DFT code (96 atoms): 9,298 s on 16 vCPUs (AMD EPYC)."]}